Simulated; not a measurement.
{"formula": "Np2H2BrCl3", "space_group": "Pm", "property": "a calculation that gave no result", "of": {"calculation": "harmonic phonons", "settings": {"functional": "r2SCAN", "listed": true}}, "method": {"name": "harmonic phonons, for the crystal as relaxed in r²SCAN+rVV10", "program": "dft"}, "notes": ["The remaining notes are on the crystal's structure and ground state.", "A partly filled 5f shell has several states in r²SCAN, and a calculation can end in one that is up to 0.1 eV per atom above the lowest, with another gap and another ranking of the magnetic orders. An order of the 5f electrons can distort a crystal far more here than it really does: in our tests it strained a cubic one by 3.5%.", "The ground state's moments on neptunium are the spins alone, without the orbital moments that spin–orbit coupling brings. The real moments on neptunium, and their order, may be quite different, or they may vanish.", "r²SCAN puts the filled 5f levels of neptunium too high and the empty ones too low, so the real gap may be much wider than r²SCAN's, as it was by 1.5 to 2 eV in our tests of three dioxides.", "With spin–orbit coupling a gap in r²SCAN+rVV10 is usually too narrow, so it needn't be nearer the real one than the gap without.", "r²SCAN+rVV10 can choose the wrong magnetic order, or give one to a crystal that really has none."], "structure": {"cell": {"a": 6.772, "b": 3.911, "c": 13.182, "beta": 90}, "sites": [["Np", "1a", 0, 0, 0], ["Np", "1a", 0.0003, 0, 0.4787], ["Np", "1b", 0.5003, 0.5, 0.479], ["Np", "1b", 0.5001, 0.5, 0.9821], ["H", "1a", 0.3325, 0, 0.9886], ["H", "1a", 0.6678, 0, 0.483], ["H", "1b", 0.1678, 0.5, 0.4831], ["H", "1b", 0.8324, 0.5, 0.9941], ["Br", "1a", 0.3334, 0, 0.6294], ["Br", "1b", 0.834, 0.5, 0.6288], ["Cl", "1a", 0.3338, 0, 0.3455], ["Cl", "1a", 0.6571, 0, 0.1241], ["Cl", "1a", 0.6766, 0, 0.8545], ["Cl", "1b", 0.1569, 0.5, 0.859], ["Cl", "1b", 0.1764, 0.5, 0.1285], ["Cl", "1b", 0.8335, 0.5, 0.3448]], "relaxed_in": "r²SCAN+rVV10", "starting_structure": "a calculated one from the Open Quantum Materials Database"}, "ground_state": {"method": "r²SCAN+rVV10", "program": "dft", "energy_above_hull_meV_per_atom": 0, "magnetic_order": "ferrimagnetic"}, "notes_on_the_results": {"notes": ["It was stopped before it finished.", "The remaining notes are on the crystal's structure and ground state.", "The crystal's relaxation began in space group P3m1 with 8 atoms in the primitive cell, and didn't keep that symmetry.", "Its opposed Np moments are equal, as in an antiferromagnet, and it counts as ferrimagnetic only because no symmetry relates their sites.", "Against the structure on which the magnetic orders were first compared, the lowest one's relaxation shifts atoms by up to 0.12 Å."]}, "run_times": {"this_calculation": ["r²SCAN+rVV10 single point, 128 runs (spin-polarised): from 9.9 min (16 atoms, 64 k-points) to 93 min (32 atoms, 32 k-points) on 16 vCPUs, summing to 94 h.", "r²SCAN+rVV10 single point, with its SCF unconverged, 16 runs (spin-polarised): from 11 min (16 atoms, 64 k-points) to 63 min (32 atoms, 32 k-points) on 16 vCPUs (Intel Xeon), summing to 9.4 h.", "PBEsol+U single point (16 atoms, 24 k-points, spin-polarised): 4.6 min on 4 vCPUs (Intel Xeon).", "Together these used 1660 vCPU-hours."]}}